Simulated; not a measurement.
{"formula": "RhAsP", "space_group": "P2_1/c", "property": "band gap under pressure", "method": {"name": "r²SCAN, from cells of slightly less and more volume with the shape and atoms relaxed, at 0 K", "program": "dft", "known_error": "In our tests of r²SCAN on nine mostly stiff crystals without moments, the gap's dE/d ln V was on average 1.0 eV from the measured one and its dE/dP 7 meV per GPa, though a soft crystal's error per GPa can be many times that."}, "structure": {"cell": {"a": 5.943, "b": 5.95, "c": 5.999, "beta": 112.81}, "sites": [["Rh", "4e", 0.2179, 0.0088, 0.208], ["As", "4e", 0.3407, 0.6222, 0.1376], ["P", "4e", 0.1587, 0.1281, 0.8199]], "relaxed_in": "r²SCAN", "starting_structure": "a calculated one, made by putting other elements into a structure from the Materials Project or the Crystallography Open Database and relaxing it with the learned potential PET-OMat"}, "values": {"gap_slope_with_pressure_meV_per_GPa": 11.8, "gap_slope_with_log_volume_eV": -1.92, "least_direct_gap_slope_with_log_volume_eV": -2.67, "hydrostatic_bulk_modulus_GPa": 162}, "ground_state": {"method": "r²SCAN", "program": "dft", "energy_above_hull_meV_per_atom": 0, "band_gap_eV": 0.61, "magnetic_order": "none"}, "notes_on_the_results": {"notes": ["With 2% less and more volume (steps of 0.02 in ln V), and the shape and atoms relaxed, the pressure changes by +3.39 and −3.08 GPa, which is a bulk modulus of 162 GPa. Each 1% of volume changes a by 0.34%, b by 0.29% and c by 0.31%, and the angles too.", "The r²SCAN gap changes by +40 meV when squeezed and by −37 meV when stretched, so dE/d ln V is −1.92 eV and dE/dP is 11.8 meV per GPa.", "The least direct gap changes by +55 meV when squeezed and by −51 meV when stretched, so its dE/d ln V is −2.67 eV and its dE/dP is 16.5 meV per GPa.", "The remaining notes are on the crystal's structure and ground state.", "At its size, the gap in r²SCAN is typically 20 to 40% too narrow, by our tests, and can be under half the real one."]}, "run_times": {"this_property": ["r²SCAN relaxation in a fixed cell, 7 runs (12 atoms, 192 k-points): from 11 s (1 step) to 24 s (5 steps) on 16 vCPUs (AMD EPYC), summing to 1.9 min.", "r²SCAN single point with band energies, 3 runs (12 atoms, bands at 56 k-points): from 8 s (128 k-points) to 11 s (120 k-points) on 16 vCPUs (AMD EPYC), summing to 30 s.", "Together these used 39 vCPU-minutes."]}}